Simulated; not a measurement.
{"title": "As in place of Si, by its depth in H-covered Si(001)-2×1", "sort": "surface segregation", "process": "epitaxy on Si from the vapour, or its doping, pretreatment or contamination", "equation": "As (deep) + Si (shallow) → As (shallow) + Si (deep)", "surface": "H-covered Si(001)-2×1: rows of dimers, eight to a cell. Each dangling bond bears H.", "series": [{"series": "surface segregation, as the dopant changes (crystal: Si; face: (001)-2×1; cover: H)", "what_changes": "the dopant", "here": "As"}, {"series": "surface segregation, as the cover changes (dopant: As; crystal: Si; face: (001)-2×1)", "what_changes": "the cover", "here": "H"}, {"series": "surface segregation, as the crystal changes (dopant: As; face: (001)-2×1; cover: H)", "what_changes": "the crystal", "here": "Si"}, {"series": "surface segregation, as the face changes (dopant: As; crystal: Si; cover: H)", "what_changes": "the face", "here": "(001)-2×1"}, {"series": "surface segregation, as the strain changes (dopant: As; crystal: Si; face: (001)-2×1; cover: H)", "what_changes": "the strain", "here": "none"}], "method": {"slab": "The slab has 14 atomic layers, and was built at the bulk's r²SCAN+rVV10 lattice constants. Its lowest two layers are held, as is the underside's ending of H. The top's reconstruction and cover were chosen, and weren't tested against others. The dopant was relaxed from the lattice's sites. No other form, such as an interstitial, was searched for. For this record DFT relaxed all but the 64 held atoms of the slab's 272 (Si₂₂₃AsH₄₈), in a periodic cell of 15.37 by 15.37 Å at 90° (2.36 nm²) that is 32.5 Å high.", "dft": "Plane-wave PAW DFT in our DFT code, with a cutoff of 510 eV (around which the plane waves fade out), the single k-point (0.25, 0.25), Gaussian smearing of 0.02 eV and a dipole correction. Each gas is one molecule in a box, at the same cutoff. Structures were converged on r²SCAN+rVV10's own forces, to 0.03 eV/Å unless a doubt says otherwise, by our optimiser, in which a learned potential only chooses the next point. Each energy is then a single point with a search for lower electronic states, magnetic ones included. The values in HSE06-D3(BJ), rev-vdW-DF2, RPBE and ωB97M-V are such single points on r²SCAN+rVV10's structures, and not those methods' own minima or saddles. RPBE has no dispersion term, so can put a state that dispersion binds, as it does a large adsorbed molecule, far too high.", "search": "Each slab was relaxed by DFT from the built lattice, with no search for rebuilt forms, so a lower form may exist."}, "known_errors": ["This sort of step missed our check against measurements. Against 6 measured segregation enthalpies on Si(001) and Ge(001), r²SCAN+rVV10 was off by 0.29 eV on average (53% of their mean size), and too low in 4. On the same structures the error was 0.30 eV (53%) in HSE06-D3(BJ), 0.26 eV (47%) in rev-vdW-DF2, 0.28 eV (51%) in RPBE. Of 9 differences over 0.3 eV between those cases, r²SCAN+rVV10 had the right sign in 8, and was off by 0.39 eV (72%) on average. The references are all one laboratory's, from growth that may not have reached equilibrium, and no compound was checked.", "On our structures, mostly of non-metals, VASP's single points repeated 133 of r²SCAN+rVV10's barriers to 0.008 eV on average (1% of their mean size), and 159 reaction energies to 0.012 eV (1%). A finer k-mesh moved such values by under 0.01 eV on average (under 1%), and by 0.17 eV at most.", "Segregation energies can depend more on the k-mesh than that average, where the dopant gives a carrier. A dopant can also give its carrier to the surface's own states, and its energy then needn't have levelled off by the deep reference's layer.", "Energies are electronic ones, extrapolated to no smearing, with no zero-point, thermal or entropy terms and no spin–orbit coupling. They hold for this slab and coverage, and the slab's size wasn't varied for this case."], "values": [{"quantity": "segregation energy to the top atomic layer", "definition": "The neutral slab's energy with the As atom there, less that with it in the ninth atomic layer, so it's negative where the shallower site is favoured. There is one As atom to 236 Å² of the face, so neither state is the dilute bulk's. In a covered site the As atom starts bonded to that site's H.", "eV": {"r²SCAN+rVV10": 0.38, "HSE06-D3(BJ)": 0.34, "rev-vdW-DF2": 0.38, "RPBE": 0.41}, "agreement": "The slab's 3 methods with dispersion agree on the sign, and span 0.04 eV, or 11% of r²SCAN+rVV10's value. RPBE, without dispersion, has the same sign as r²SCAN+rVV10."}, {"quantity": "segregation energy to the second atomic layer", "definition": "As for the value before, at this site.", "eV": {"r²SCAN+rVV10": 0.0, "HSE06-D3(BJ)": 0.0, "rev-vdW-DF2": 0.01, "RPBE": 0.01}, "agreement": "The slab's 3 methods with dispersion span 0.01 eV."}, {"quantity": "segregation energy to the third atomic layer (between the dimer rows)", "definition": "As for the value before, at this site.", "eV": {"r²SCAN+rVV10": 0.13, "HSE06-D3(BJ)": 0.14, "rev-vdW-DF2": 0.11, "RPBE": 0.1}, "agreement": "The slab's 3 methods with dispersion agree on the sign, and span 0.03 eV, or 23% of r²SCAN+rVV10's value. RPBE, without dispersion, has the same sign as r²SCAN+rVV10."}, {"quantity": "segregation energy to the third atomic layer (under a dimer row)", "definition": "As for the value before, at this site.", "eV": {"r²SCAN+rVV10": -0.04, "HSE06-D3(BJ)": -0.07, "rev-vdW-DF2": -0.01, "RPBE": 0.02}, "agreement": "The slab's 3 methods with dispersion agree on the sign, and span 0.06 eV."}, {"quantity": "segregation energy to the fourth atomic layer (between the dimer rows)", "definition": "As for the value before, at this site.", "eV": {"r²SCAN+rVV10": 0.08, "HSE06-D3(BJ)": 0.09, "rev-vdW-DF2": 0.07, "RPBE": 0.07}, "agreement": "The slab's 3 methods with dispersion agree on the sign, and span 0.02 eV. RPBE, without dispersion, has the same sign as r²SCAN+rVV10."}, {"quantity": "segregation energy to the fourth atomic layer (under a dimer row)", "definition": "As for the value before, at this site.", "eV": {"r²SCAN+rVV10": 0.01, "HSE06-D3(BJ)": 0.0, "rev-vdW-DF2": 0.01, "RPBE": 0.01}, "agreement": "The slab's 3 methods with dispersion span 0.01 eV."}, {"quantity": "segregation energy to the sixth atomic layer", "definition": "As for the value before, at this site.", "eV": {"r²SCAN+rVV10": 0.01, "HSE06-D3(BJ)": 0.01, "rev-vdW-DF2": 0.01, "RPBE": 0.01}, "agreement": "The slab's 3 methods with dispersion agree on the sign, and span 0.00 eV."}, {"quantity": "segregation energy to the top atomic layer, with that site's H gone to the gas as ½ H₂", "definition": "The energy of the slab with a bare As atom in its top layer and of half a H₂ molecule, less that of the wholly covered slab with the As atom in the ninth atomic layer.", "eV": {"r²SCAN+rVV10": -0.9, "HSE06-D3(BJ)": -0.95, "rev-vdW-DF2": -0.9, "RPBE": -1.0}, "agreement": "The slab's 3 methods with dispersion agree on the sign, and span 0.05 eV, or 6% of r²SCAN+rVV10's value. RPBE, without dispersion, has the same sign as r²SCAN+rVV10."}], "notes": ["HSE06-D3(BJ)'s values are less sure, since the program warned of the state “As in the top atomic layer”, the state “As in the second atomic layer”, the state “As in the third atomic layer (between the dimer rows)”, the state “As in the third atomic layer (under a dimer row)”, the state “As in the fourth atomic layer (between the dimer rows)”, the state “As in the fourth atomic layer (under a dimer row)”, the state “As in the sixth atomic layer” and the state “As in the ninth atomic layer” (gap may close)."], "states": {"about": "All of these are r²SCAN+rVV10's, unless a key names another method. An atom's number is its place in the cell, and a bonded neighbour is any atom within about 1.3 times the sum of the covalent radii, which at a saddle can be a mere contact. Bader's charges are left out where their basins were doubtful, and on a slab with covalent bonds between like atoms, where their signs can mislead. Löwdin's are on another scale, and are too positive by the electrons that their orbitals miss, as their mean shows. Atoms' moments are Hirshfeld's. A slab's gap and edges are those of the whole thin slab at its k-points, surface states and underside included, so they aren't the material's own. Those points omit Γ, so they can overstate even the slab's gap, and serve only to compare states. Where a molecule has no bound empty level, its LUMO is a state of its box. The dipole is the whole cell's, and is positive where its positive end is on top.", "each": [{"state": "As in the top atomic layer", "formula": "Si₂₂₃AsH₄₈", "forms_relaxed_by_dft": 1, "bonded_neighbours_Å": {"As11": "H271 1.51, Si23 2.42, Si27 2.43, Si12 2.45"}, "loewdin_charges_e": {"As11": 0.12, "mean of all atoms": 0.04}, "moments_muB": {"cell": 0.91}, "gap_eV": {"r²SCAN+rVV10": 0.05, "HSE06-D3(BJ)": 0.12}, "band_edges_from_the_vacuum_eV": {"HSE06-D3(BJ)": {"highest_filled": -3.39, "lowest_empty": -3.26}}, "dipole_e_Å": 0.62, "positions_Å": "As11 8.43 7.68 24.35; Si12 10.88 7.68 24.43; Si23 7.80 5.65 23.20; Si27 7.79 9.72 23.20; H271 7.92 7.67 25.77"}, {"state": "As in the second atomic layer", "formula": "Si₂₂₃AsH₄₈", "forms_relaxed_by_dft": 1, "bonded_neighbours_Å": {"As23": "Si39 2.40, Si11 2.42, Si7 2.43, Si38 2.49"}, "loewdin_charges_e": {"As23": -0.02, "mean of all atoms": 0.04}, "moments_muB": {"cell": 0.99}, "gap_eV": {"r²SCAN+rVV10": 0.08, "HSE06-D3(BJ)": 0.16}, "band_edges_from_the_vacuum_eV": {"HSE06-D3(BJ)": {"highest_filled": -3.54, "lowest_empty": -3.38}}, "dipole_e_Å": 0.43, "positions_Å": "Si7 8.48 3.78 24.51; Si11 8.47 7.74 24.51; As23 7.80 5.76 23.29; Si38 5.70 5.77 21.96; Si39 9.67 5.76 21.77"}, {"state": "As in the third atomic layer (between the dimer rows)", "formula": "Si₂₂₃AsH₄₈", "forms_relaxed_by_dft": 1, "bonded_neighbours_Å": {"As38": "Si22 2.46, Si23 2.46, Si54 2.46, Si58 2.46"}, "loewdin_charges_e": {"As38": 0.01, "mean of all atoms": 0.04}, "moments_muB": {"cell": 1.0}, "gap_eV": {"r²SCAN+rVV10": 0.08, "HSE06-D3(BJ)": 0.17}, "band_edges_from_the_vacuum_eV": {"HSE06-D3(BJ)": {"highest_filled": -3.6, "lowest_empty": -3.43}}, "dipole_e_Å": 0.38, "positions_Å": "Si22 3.67 5.77 23.32; Si23 7.87 5.76 23.33; As38 5.77 5.77 22.05; Si54 5.77 3.77 20.60; Si58 5.76 7.76 20.60"}, {"state": "As in the third atomic layer (under a dimer row)", "formula": "Si₂₂₃AsH₄₈", "forms_relaxed_by_dft": 1, "bonded_neighbours_Å": {"As39": "Si55 2.40, Si59 2.40, Si23 2.41, Si24 2.41"}, "loewdin_charges_e": {"As39": 0.02, "mean of all atoms": 0.04}, "moments_muB": {"cell": 0.94}, "gap_eV": {"r²SCAN+rVV10": 0.05, "HSE06-D3(BJ)": 0.13}, "band_edges_from_the_vacuum_eV": {"HSE06-D3(BJ)": {"highest_filled": -3.51, "lowest_empty": -3.38}}, "dipole_e_Å": 0.43, "positions_Å": "Si23 7.77 5.77 23.30; Si24 11.45 5.76 23.30; As39 9.61 5.77 21.75; Si55 9.61 3.77 20.41; Si59 9.61 7.76 20.41"}, {"state": "As in the fourth atomic layer (between the dimer rows)", "formula": "Si₂₂₃AsH₄₈", "forms_relaxed_by_dft": 1, "bonded_neighbours_Å": {"As58": "Si42 2.46, Si38 2.46, Si74 2.46, Si75 2.46"}, "loewdin_charges_e": {"As58": 0.0, "mean of all atoms": 0.04}, "moments_muB": {"cell": 0.94}, "gap_eV": {"r²SCAN+rVV10": 0.05, "HSE06-D3(BJ)": 0.13}, "band_edges_from_the_vacuum_eV": {"HSE06-D3(BJ)": {"highest_filled": -3.53, "lowest_empty": -3.4}}, "dipole_e_Å": 0.44, "positions_Å": "Si38 5.77 5.71 22.11; Si42 5.76 9.67 22.11; As58 5.77 7.69 20.65; Si74 3.83 7.69 19.14; Si75 7.70 7.68 19.14"}, {"state": "As in the fourth atomic layer (under a dimer row)", "formula": "Si₂₂₃AsH₄₈", "forms_relaxed_by_dft": 1, "bonded_neighbours_Å": {"As59": "Si43 2.40, Si39 2.40, Si76 2.41, Si75 2.41"}, "loewdin_charges_e": {"As59": 0.03, "mean of all atoms": 0.04}, "gap_eV": {"r²SCAN+rVV10": 0.0, "HSE06-D3(BJ)": 0.09}, "dipole_e_Å": 0.51, "positions_Å": "Si39 9.61 5.71 21.81; Si43 9.61 9.66 21.81; As59 9.61 7.69 20.46; Si75 7.58 7.69 19.16; Si76 11.64 7.69 19.16"}, {"state": "As in the sixth atomic layer", "formula": "Si₂₂₃AsH₄₈", "forms_relaxed_by_dft": 1, "bonded_neighbours_Å": {"As87": "Si102 2.41, Si71 2.42, Si75 2.42, Si103 2.44"}, "loewdin_charges_e": {"As87": 0.02, "mean of all atoms": 0.04}, "moments_muB": {"cell": 0.65}, "gap_eV": {"r²SCAN+rVV10": 0.03, "HSE06-D3(BJ)": 0.11}, "band_edges_from_the_vacuum_eV": {"HSE06-D3(BJ)": {"highest_filled": -3.57, "lowest_empty": -3.47}}, "dipole_e_Å": 0.31, "positions_Å": "Si71 7.64 3.79 19.24; Si75 7.63 7.74 19.24; As87 7.65 5.77 17.84; Si102 5.71 5.77 16.42; Si103 9.67 5.76 16.46"}, {"state": "As in the ninth atomic layer", "formula": "Si₂₂₃AsH₄₈", "forms_relaxed_by_dft": 1, "bonded_neighbours_Å": {"As139": "Si122 2.42, Si151 2.42, Si155 2.42, Si123 2.43"}, "loewdin_charges_e": {"As139": 0.02, "mean of all atoms": 0.04}, "moments_muB": {"cell": 0.7}, "gap_eV": {"r²SCAN+rVV10": 0.03, "HSE06-D3(BJ)": 0.11}, "band_edges_from_the_vacuum_eV": {"HSE06-D3(BJ)": {"highest_filled": -3.65, "lowest_empty": -3.54}}, "dipole_e_Å": 0.14, "positions_Å": "Si122 5.71 7.69 15.15; Si123 9.67 7.68 15.19; As139 7.70 7.69 13.77; Si151 7.70 5.71 12.37; Si155 7.69 9.67 12.37"}, {"state": "As in the top atomic layer, without that site's H", "formula": "Si₂₂₃AsH₄₇", "forms_relaxed_by_dft": 1, "bonded_neighbours_Å": {"As11": "Si23 2.41, Si27 2.41, Si12 2.45"}, "loewdin_charges_e": {"As11": -0.14, "mean of all atoms": 0.04}, "gap_eV": {"r²SCAN+rVV10": 1.36, "HSE06-D3(BJ)": 1.78}, "band_edges_from_the_vacuum_eV": {"r²SCAN+rVV10": {"highest_filled": -5.06, "lowest_empty": -3.7}, "HSE06-D3(BJ)": {"highest_filled": -5.28, "lowest_empty": -3.5}}, "dipole_e_Å": 0.15, "positions_Å": "As11 8.29 7.69 24.71; Si12 10.73 7.69 24.46; Si23 7.83 5.81 23.26; Si27 7.83 9.56 23.26"}, {"state": "H₂ in the gas", "formula": "H₂", "bonded_neighbours_Å": {"H1": "H2 0.74"}, "loewdin_charges_e": {"H1": 0.04, "mean of all atoms": 0.04}, "homo_lumo_gap_eV": {"r²SCAN+rVV10": 10.91, "HSE06-D3(BJ)": 11.48}}]}, "run_times": ["a run of our DFT code that needed more memory, 8 runs (272 atoms): 437 to 796 s each on 16 vCPUs (AMD EPYC).", "r²SCAN+rVV10 relaxation in our DFT code, with the learned potential PET-MAD choosing the steps, 8 runs (272 atoms): 367 to 830 s each on 32 vCPUs (AMD EPYC).", "r²SCAN+rVV10 single point in our DFT code, with a search for lower electronic states, 9 runs (271 to 272 atoms): 262 to 787 s each on 16 vCPUs (AMD EPYC).", "rev-vdW-DF2 single point in our DFT code, with a search for lower electronic states, 9 runs (271 to 272 atoms): 211 to 704 s each on 16 vCPUs (AMD EPYC).", "RPBE single point in our DFT code, with a search for lower electronic states, 9 runs (271 to 272 atoms): 148 to 457 s each on 16 vCPUs (AMD EPYC).", "HSE06-D3(BJ) single point in our DFT code, with a search for lower electronic states, 9 runs (271 to 272 atoms): 34 to 40 s each on one H200.", "r²SCAN+rVV10 relaxation in our DFT code, with the learned potential PET-MAD choosing the steps (271 atoms): 170 s on 16 vCPUs (Intel Xeon).", "ωB97M-V single point in our DFT code, with a search for lower electronic states (271 atoms): 150 s on one H200.", "r²SCAN+rVV10 relaxation of a molecule in our DFT code, with the learned potential PET-MAD choosing the steps (2 atoms): 15 s on 8 vCPUs (AMD EPYC).", "r²SCAN+rVV10 single point of a molecule in our DFT code, with a search for lower electronic states (2 atoms): 18 s on 8 vCPUs (AMD EPYC).", "rev-vdW-DF2 single point of a molecule in our DFT code, with a search for lower electronic states (2 atoms): 9 s on 8 vCPUs (AMD EPYC).", "RPBE single point of a molecule in our DFT code, with a search for lower electronic states (2 atoms): 6 s on 8 vCPUs (AMD EPYC).", "HSE06-D3(BJ) single point of a molecule in our DFT code, with a search for lower electronic states (2 atoms): 9 s on 8 vCPUs (AMD EPYC).", "ωB97M-V single point of a molecule in our DFT code, with a search for lower electronic states (2 atoms): 22 s on 8 vCPUs (AMD EPYC)."]}